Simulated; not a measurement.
{"formula": "TaGeSi", "space_group": "P3_212", "property": "electric field gradients and quadrupole couplings", "method": {"name": "r²SCAN", "program": "dft", "known_error": "In our tests on 74 crystals, 83 quadrupole couplings of various elements lay typically 10% from the measured ones, and within 25% four times in five, though small ones can be far off."}, "notes": ["The gradients are for atoms at rest. Vzz is the tensor's principal value of largest size. A coupling is the size of eQVzz/h, for the isotope's tabulated quadrupole moment Q (Stone, IAEA, INDC(NDS)-0833, 2021).", "Spin–orbit coupling is left out, which can move the gradients at and beside Ta. In our tests it moved some heavy elements' by next to nothing, and Bi's in Bi₂Se₃ by over half."], "caution": "Some of these results are doubtful; see the notes after them.", "values": {"sites": {"Ta": {"Vzz_1e21_V_per_m2": 6.0, "asymmetry": 0.58, "isotope": "181Ta", "quadrupole_coupling_size_MHz": 460, "highest_NQR_line_MHz": 95.1}, "Ge": {"Vzz_1e21_V_per_m2": -7.88, "asymmetry": 0.49, "Vzz_axis": "at 66° to its shortest bond (to Si)", "isotope": "73Ge", "quadrupole_coupling_size_MHz": 37.3, "highest_NQR_line_MHz": 6.1}, "Si": {"Vzz_1e21_V_per_m2": -3.21, "asymmetry": 0.69}}}, "structure": {"cell": {"a": 4.873, "c": 6.654}, "sites": [["Ta", "3a", 0.1643, 0.8357, "2/3"], ["Ge", "3a", 0.5051, 0.4949, "2/3"], ["Si", "3a", 0.8271, 0.1729, "2/3"]], "relaxed_in": "r²SCAN", "starting_structure": "a calculated one from the Materials Project"}, "ground_state": {"method": "r²SCAN", "program": "dft", "energy_above_hull_meV_per_atom": 84, "magnetic_order": "none"}, "notes_on_the_results": {"notes": ["By Löwdin's projections, Ge's p orbital along the axis of Vzz holds 1.00 electrons, and the two across it 0.90 each on average. These counts move charge from anions to cations, so they compare only between sites with like neighbours, and to about 0.03 electron. In our tests an imbalance of under 0.2 electron followed the gradient poorly.", "At Ta and Si, a coarser mesh of k-points may change the gradient by up to a quarter, or by 0.04 × 10²¹ V/m² where it is small."]}, "run_times": {"this_property": ["r²SCAN single point with electric field gradients, 2 runs (9 atoms): 8 s (1,690 k-points) and 19 s (3,000 k-points) on 16 vCPUs.", "r²SCAN single point (9 atoms, 648 k-points): 34 s on 4 vCPUs (AMD EPYC).", "Together these used 9.5 vCPU-minutes."]}}